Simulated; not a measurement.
{"formula": "Ca2NiCuSn4", "space_group": "Amm2", "property": "relaxed structure and formation energy", "method": {"name": "r²SCAN", "program": "dft", "known_error": "On alloys and other crystals with few anions or none in our tests, it missed measured formation enthalpies by 0.05 eV per atom and volumes by 1.5% on average. Its competing phases and elements may have used any of our builds. Put on one zero, their energies agreed within 0.13 meV per atom in nine of ten, but about one magnetic run in fifty ended in another state."}, "notes": ["A learned potential took the relaxation's first steps, and DFT finished it. No distortion of lower symmetry was looked for, except any that an order of spins or orbitals brings, so the crystal may be unstable against one.", "The values with spin–orbit coupling rest on a further run, with no atom moved. All the others leave it out.", "The hull is built from a list of measured and predicted phases of these elements, in the same method. Most of those were relaxed by a learned potential and then loosely by DFT, which in a few left the potential's cell as it was.", "In our tests the cohesive energies of 22 transition metals missed by 0.4 eV per atom on average, and a compound carries its elements' errors in proportion.", "The states at the Fermi level are averaged over about 0.1 eV.", "A label such as Ca1 counts that element's sites, in the structure's order.", "The formation energy is relative to fcc Ca, ferromagnetic fcc Ni, fcc Cu and grey Sn.", "Our list of phases has no other structure of this formula, so none was compared.", "r²SCAN puts grey tin, the reference for Sn, about 0.1 eV per atom too far below white tin, the metal (against the real difference in Mehl et al., arXiv:2010.07168). So a metal's formation energy can be about 0.1 eV too high for each Sn atom, as our fit to measured intermetallics also finds, with a wide scatter. That changes its energy above the hull only where elemental Sn is a competing phase."], "values": {"formation_energy_eV_per_atom": -0.436, "energy_above_hull_meV_per_atom": 16, "cohesive_energy_eV_per_atom": 3.66, "band_gap_eV": 0.0, "states_at_fermi_level_per_eV_per_atom": 0.35, "unenhanced_sommerfeld_coefficient_mJ_per_K2_per_mol_of_atoms": 0.83, "density_g_per_cm3": 6.01, "volume_Å3_per_atom": 23.39, "magnetic_order": "none", "formation_energy_with_spin_orbit_eV_per_atom": -0.436, "band_gap_with_spin_orbit_eV": 0.0, "states_at_fermi_level_with_spin_orbit_per_eV_per_atom": 0.35, "dimensions_of_bonding": 3, "is_polar": true, "nearest_neighbours_Å": {"Ni–Sn": 2.48, "Cu–Sn": 2.51, "Ca–Cu": 3.33, "Ca–Sn": 3.34}, "neighbours": {"Ca1": "4 Cu at 3.33 Å and 10 Sn at 3.41 to 3.79 Å", "Ca2": "10 Sn at 3.34 to 3.63 Å and 4 Ni at 3.39 Å", "Ni": "5 Sn (1 at 2.48, 2 at 2.57 and 2 at 2.59 Å) and 4 Ca at 3.39 Å", "Cu": "5 Sn (1 at 2.51, 2 at 2.68 and 2 at 2.70 Å) and 4 Ca at 3.33 Å", "Sn1 and Sn4": "2 Ni at 2.57 to 2.59 Å, 2 Cu at 2.68 to 2.70 Å, 4 Sn at 3.13 Å and 4 Ca at 3.43 to 3.49 Å [distorted cuboctahedron]", "Sn2": "1 Ni at 2.48 Å, 2 Sn at 2.80 Å and 6 Ca (4 at 3.34 and 2 at 3.79 Å)", "Sn3": "1 Cu at 2.51 Å, 2 Sn at 2.80 Å and 6 Ca (4 at 3.41 and 2 at 3.63 Å)"}, "lowest_mixture_of_other_formulas": [{"formula": "Ca6Cu2Sn7", "space_group": "C2/m", "share_of_atoms": 0.312, "formation_energy_eV_per_atom": -0.617, "structure_is_from": "the Materials Project"}, {"formula": "CaSn2", "space_group": "R-3m", "share_of_atoms": 0.25, "formation_energy_eV_per_atom": -0.548, "structure_is_by_analogy": true}, {"formula": "Ni6Sn5", "space_group": "C2/c", "share_of_atoms": 0.229, "formation_energy_eV_per_atom": -0.226, "structure_is_from": "our own calculations"}, {"formula": "CaCu2Sn2", "space_group": "C2/m", "share_of_atoms": 0.208, "formation_energy_eV_per_atom": -0.338, "structure_is_from": "the Materials Project"}], "energy_above_that_mixture_meV_per_atom": 16}, "structure": {"cell": {"a": 4.422, "b": 4.426, "c": 19.127}, "sites": [["Ca", "2a", 0, 0, 0], ["Ca", "2b", 0.5, 0, 0.2218], ["Ni", "2a", 0, 0, 0.7902], ["Cu", "2b", 0.5, 0, 0.4398], ["Sn", "2a", 0, 0, 0.3609], ["Sn", "2a", 0, 0, 0.6607], ["Sn", "2b", 0.5, 0, 0.5711], ["Sn", "2b", 0.5, 0, 0.8591]], "relaxed_in": "r²SCAN", "before_relaxation": {"source": "a calculated one from the Open Quantum Materials Database", "space_group": "Amm2", "cell": {"a": 4.453, "b": 4.416, "c": 19.342}, "sites": [["Ca", "2a", 0, 0, 0], ["Ca", "2b", 0.5, 0, 0.2219], ["Ni", "2a", 0, 0, 0.7895], ["Cu", "2b", 0.5, 0, 0.4411], ["Sn", "2a", 0, 0, 0.3614], ["Sn", "2a", 0, 0, 0.6607], ["Sn", "2b", 0.5, 0, 0.5715], ["Sn", "2b", 0.5, 0, 0.859]]}}, "notes_on_the_results": {"notes": ["No lower state came from starting with parallel or opposed spins."]}, "run_times": {"relaxation_and_ground_state": ["The learned potential PET-OMat, first guess at the structure, which DFT may not use (8 atoms): 8 s on 4 vCPUs (AMD EPYC).", "r²SCAN single point, 7 runs (8 atoms): from 15 s (48 k-points, spin-polarised) to 42 s (512 k-points) on 4 vCPUs (AMD EPYC), summing to 2.6 min.", "r²SCAN single point, 4 runs (16 atoms, spin-polarised, light settings): from 18 s to 25 s (both of those: 80 k-points) on 16 vCPUs (AMD EPYC), summing to 90 s.", "r²SCAN relaxation (8 atoms, 200 k-points, 5 steps): 17 s on 16 vCPUs (AMD EPYC).", "r²SCAN single point with band energies (8 atoms, 280 k-points, bands at 238 k-points): 20 s on 16 vCPUs (AMD EPYC).", "r²SCAN single point with density of states (8 atoms, 100 k-points, 800-point k-mesh for the density of states): 28 s on 4 vCPUs (AMD EPYC).", "r²SCAN+SOC single point with density of states (8 atoms, 100 k-points, 800-point k-mesh for the density of states): 49 s on 16 vCPUs (AMD EPYC).", "Together these used 60 vCPU-minutes."]}}